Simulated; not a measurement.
{"formula": "EuPdCd", "space_group": "Pnma", "property": "vacancy", "of": {"defect": "Eu vacancy", "charge": 0}, "method": {"name": "r²SCAN supercell, relaxed in a fixed cell", "program": "dft", "known_error": "In 25 pure metals the vacancy's energy was 0.3 eV from the measured one on average and up to 1.1 eV off; no alloy or metallic compound was checked, and of magnetic compounds only two oxides, whose O vacancies were 0.3 and 0.9 eV too high."}, "notes": ["It is in a ferromagnetic supercell of 48 atoms that repeats every 11.4 Å.", "Without a U, a semilocal functional misjudges the 4f shell of Eu. So a vacancy that changes the number of 4f electrons may be 1 eV or more off, and in an oxide one that adds to them is probably too cheap.", "In the compound the chemical potential of Eu is at most its element's, and wherever it is lower, the vacancy costs less by as much.", "The remaining notes are on the crystal's structure and ground state.", "r²SCAN puts Eu's filled 4f levels too high, which narrows the gap of a compound of divalent Eu or closes it, and its volume can be 5% too small.", "r²SCAN can choose the wrong magnetic order in a metal."], "caution": "The crystal's structure or ground state is in some doubt; see the notes after the results.", "values": {"formation_energy_with_its_atom_put_in_its_element_eV": 2.66, "the_same_with_no_atom_moved_eV": 2.83, "element_as": "distorted bcc Eu (space group Cmme, antiferromagnetic in r²SCAN)", "change_of_net_moment_muB": -7.3}, "structure": {"cell": {"a": 7.41, "b": 4.372, "c": 8.645}, "sites": [["Eu", "4c", 0.0361, 0.25, 0.181], ["Pd", "4c", 0.2609, 0.25, 0.8725], ["Cd", "4c", 0.1402, 0.25, 0.5619]], "relaxed_in": "r²SCAN", "starting_structure": "a measured one from the Crystallography Open Database"}, "ground_state": {"method": "r²SCAN", "program": "dft", "energy_above_hull_meV_per_atom": 0, "magnetic_order": "ferromagnetic"}, "notes_on_the_results": {"notes": ["Relaxing moves the nearest atoms: 5 Pd by 0.08 Å outwards on average; 6 Cd by between 0.12 Å inwards and 0.03 Å outwards.", "A learned potential (PET-OMat) gave DFT its first guess, and found no other low minimum by pushing the atoms around this vacancy.", "The remaining notes are on the crystal's structure and ground state.", "Learned potentials relaxed some other structures of this formula and put them higher, and DFT didn't calculate them, so one may still be lower."]}, "run_times": {"this_property": ["The learned potential PET-OMat, relaxations of a supercell with a vacancy (47 atoms, 1 defect position): 40 s on 16 vCPUs (AMD EPYC).", "r²SCAN relaxation in a fixed cell, 2 runs (16 k-points, spin-polarised, 4 steps): 1.7 min (48 atoms) and 2.4 min (47 atoms) on 16 vCPUs.", "r²SCAN single point, 3 runs (spin-polarised): from 47 s (12 atoms, 500 k-points) to 8.3 min (47 atoms, 5×5×5 k-mesh) on 16 vCPUs, summing to 10 min.", "r²SCAN single point (12 atoms, 64 k-points, spin-polarised): 67 s on 4 vCPUs (Intel Xeon).", "Together these used 4.1 vCPU-hours.", "Its runs, timed or not, include those on the perfect crystal, but not any shared ones behind its element's energy."]}}